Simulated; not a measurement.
{"property": "how strain changes a hop's barrier", "host": "C54 TiSi2", "formula": "TiSi2", "defect": "vanadium on a site of Ti paired with a vacancy of Ti", "symbol": "V_Ti–v_Ti", "method": "Plane-wave PAW DFT, in a supercell of 96 sites with 4×4×4 k-points, Methfessel–Paxton smearing of 0.2 eV and the defect's own symmetry, at 0 K and without vibrations, dispersion or spin–orbit coupling. The starts are the lowest form and the highest saddle of the lowest path for long-range travel that a search with elastic bands had found in r²SCAN, without strain and with an older build. That path keeps the vacancy within 4.9 Å of the guest. PBEsol relaxed the atoms to 0.005 eV/Å without strain, and to 0.01 at each strain of the series. The saddle, to twice those forces, came from a minimum-mode search on 2×2×2 k-points that tested its curvature and order once but not its ends, and was mostly followed by relaxations across that mode and our own Newton steps along it. r²SCAN and RPBE each moved the atoms again, without strain. Each method has its own lattice and elastic constants, and its cutoff's middle is 390 eV in PBEsol, 450 eV in r²SCAN and 390 eV in RPBE. Each relaxed cell was searched for lower electronic states of that symmetry. A strained one starts from the unstrained structure and magnetic order, so another form may come lower under strain. Dipoles come from the stress less the perfect supercell's, averaged over the defect's own symmetry.", "known_error": "This kind missed its check against measurements. The main methods missed five measured migration volumes, all small and four of them in metals, by 93% of their mean size on average, and one in its sign. PBEsol came within 15% on average of ten activation volumes of diffusion in Cu, Ag, Au and Al, but those are mostly the vacancy's formation. Five interstitials' anisotropies at rest in bcc metals came within 4% on average, though four were measured only as one range. No compound or saddle's anisotropy was checked. The k-mesh suits the barrier and the migration volume, in which its error mostly cancels, but is coarse for each state's own relaxation volume and dipole. ", "definitions": "Strain and stress are positive in tension. The conventional cell's a lies along x and its b in the plane of x and y, and tensors are listed as xx, yy, zz, yz, xz and xy. The elastic dipole is minus the formation energy's slope in the strain, with the atoms' chemical potentials fixed. The relaxation volume is that energy's slope in the pressure, where 1 Å³ is 6.24 meV/GPa. It's the crystal's change of volume at a fixed number of sites. An atom's listed neighbours are only its nearest, and may leave out bonds that are over about a tenth longer. So these volumes and the series leave out the new site that a vacancy's atom may take elsewhere, which its formation volume and enthalpy would include. The barrier is the saddle's energy over the lowest form's, which needn't lie beside it, and leaves out the defect's formation. The migration dipole is the saddle's less the mean over the lowest form's orientations, and a positive migration volume means that pressure raises the barrier. Under biaxial strain the crystal is a film on the named plane with a free face, and under uniaxial stress a bar along the named direction with free sides, both by linear elasticity.", "notes": ["In this host the slopes under biaxial strain or uniaxial stress may depend on the k-mesh. In three of eight repeats on a finer k-mesh in non-cubic metals, a single defect's slope under biaxial strain or uniaxial stress moved by 12 to 17%, while its volume held.", "Another form lay within 0.15 eV of the lowest, and could fall below it under strain.", "The series changes the barrier by more than the margin at which the search met another saddle on this path. No such rival was strained, so at the larger strains this needn't be the barrier to travel.", "Without strain, one such path runs only along one line, or any equivalent one, and the search found none as low that spreads further."], "host_crystal": {"space_group": "Fddd", "a_b_c_Å": {"PBEsol": [4.761, 8.179, 8.499], "r²SCAN": [4.779, 8.228, 8.52], "RPBE": [4.836, 8.321, 8.611]}, "volume_per_atom_Å3": {"PBEsol": 13.79, "r²SCAN": 13.96, "RPBE": 14.44}, "bulk_modulus_GPa": {"PBEsol": 151, "r²SCAN": 147, "RPBE": 133}, "elastic_constants_in_PBEsol_GPa": {"C11": 336, "C12": 31, "C13": 87, "C22": 338, "C23": 27, "C33": 428, "C44": 76, "C55": 111, "C66": 124}}, "lowest_form": {"structure_in_PBEsol": {"point_group_within_0.04_Å": "1", "in_words": "One V has 4 Si at 2.47 to 2.51 Å and 6 Si at 2.67 to 2.71 Å, and lies on a site of Ti, which in the perfect crystal has 10 neighbours at a mean 2.66 Å. A site of Ti, which in the perfect crystal has 10 neighbours at a mean 2.66 Å, is empty, with 4 Si at 2.39 to 2.42 Å and 6 Si at 2.71 to 2.75 Å from its middle.", "nearest_atoms_Å": ["V 0.60 1.04 1.08", "Si 0.51 -1.63 0.95", "Si -1.69 -0.39 0.96", "Si 0.50 -0.40 -3.11", "Si -1.71 -1.68 -3.13", "Si 1.77 1.70 3.15", "Si -0.60 0.29 3.13", "Si 1.75 0.32 -1.02", "Si -0.58 1.69 -1.04", "Si -1.76 2.32 1.05", "Si 2.95 2.35 1.04", "Si 0.59 3.73 1.05", "Si 2.95 -0.32 1.06", "Si -2.97 0.30 -1.10", "Si 1.76 -2.38 -1.10", "Si -2.98 -2.39 -1.06", "Si -0.61 -3.79 -1.08"]}, "Bader_charges_and_volumes_in_PBEsol": "V +0.73 e and 10.8 Å³; the perfect host's Si -0.54 e and 15.6 Å³; the perfect host's Ti +1.08 e and 10.2 Å³", "elastic_dipole_eV": {"PBEsol": [-10.1, -5.9, -7.0, 0.7, 0.2, 0.5], "r²SCAN": [-10.5, -5.6, -7.2, 0.8, 0.2, 0.5], "RPBE": [-9.5, -5.4, -6.8, 0.7, 0.2, 0.4]}, "relaxation_volume_Å3": {"PBEsol": -8.1, "r²SCAN": -8.4, "RPBE": -8.6}}, "saddle": {"structure_in_PBEsol": {"point_group_within_0.04_Å": "-1", "in_words": "One V lies between the sites, with 4 Si at 2.34 to 2.40 Å. A site of Ti, which in the perfect crystal has 10 neighbours at a mean 2.66 Å, is empty, with 2 Si at 2.36 to 2.40 Å, 6 Si at 2.65 to 2.77 Å and 2 Si at 2.99 to 3.03 Å from its middle. A second has the same distances. The largest moments, in μB, are 1.03 on V.", "nearest_atoms_Å": ["V 0.00 0.00 0.00", "Si -2.02 -0.42 1.11", "Si 2.02 0.42 -1.11", "Si 0.53 -0.35 -3.03", "Si -0.53 0.35 3.03", "Si -1.70 -1.67 -3.10", "Si 1.70 1.67 3.10", "Si 0.61 -2.01 1.16", "Si -0.61 2.01 -1.16", "Si -1.75 2.23 1.03", "Si 1.75 -2.23 -1.03", "Si -2.94 0.39 -1.06", "Si 2.94 -0.39 1.06", "Si 2.98 2.39 1.05", "Si -2.98 -2.39 -1.05", "Si 0.62 3.79 1.08", "Si -0.62 -3.79 -1.08"]}, "change_in_the_cell's_moment_μB": {"PBEsol": 1.1, "r²SCAN": 1.6, "RPBE": 1.3}, "guest's_moment_μB": {"PBEsol": 1.0, "r²SCAN": 1.6, "RPBE": 1.3}, "Bader_charges_and_volumes_in_PBEsol": "V +0.70 e and 13.0 Å³", "elastic_dipole_eV": {"PBEsol": [-1.0, 2.9, 3.5, -3.3, -7.0, 0.3], "r²SCAN": [0.7, 4.7, 4.5, -2.6, -6.7, -0.3], "RPBE": [0.2, 3.7, 3.6, -2.8, -6.0, 0.0]}, "relaxation_volume_Å3": {"PBEsol": 1.8, "r²SCAN": 3.6, "RPBE": 2.9}}, "hop": {"largest_moves_between_its_ends": "V by (-1.2, -2.1, -2.2) Å", "barrier_eV": {"PBEsol": 4.4, "r²SCAN": 4.15, "RPBE": 4.0}, "migration_dipole_eV": {"PBEsol": [9.0, 8.8, 10.5, -3.3, -7.0, 0.3], "r²SCAN": [11.2, 10.3, 11.6, -2.6, -6.7, -0.3], "RPBE": [9.6, 9.0, 10.4, -2.8, -6.0, 0.0]}, "migration_volume_Å3": {"PBEsol": 9.9, "r²SCAN": 11.9, "RPBE": 11.5}, "slopes_of_the_barrier": {"meV_per_%_of_biaxial_strain": {"(0 0 1)": {"PBEsol": -150, "r²SCAN": -185, "RPBE": -158}}, "meV_per_%_of_strain_under_uniaxial_stress": {"[1 0 0]": {"PBEsol": -63, "r²SCAN": -84, "RPBE": -69}}}, "classical_rates_with_an_assumed_prefactor_of_1e13_per_s": {"at_400_°C": {"log10_of_hops_per_s": {"PBEsol": -19.9, "r²SCAN": -18.1, "RPBE": -16.9}, "factor_at_1_GPa_of_pressure": {"PBEsol": 0.35, "r²SCAN": 0.28, "RPBE": 0.29}, "range_of_the_methods_in_decades": 3.0}}}, "agreement_of_the_methods": "Each of the defect's volumes and slopes has 3 methods. Of the 5 that aren't close to zero, they agree on every sign, and their range is a median 19% of the largest size.", "series_in_PBEsol": {"hydrostatic_pressure": {"volume_change_%": [-1.5, 0.0, 1.5], "pressure_GPa": [2.35, 0.0, -2.19], "lowest_form": {"mean_distance_from_V_to_its_10_nearest_Si_Å": [2.601, 2.614, 2.627], "mean_distance_from_an_empty_site_of_Ti_to_its_neighbours_Å": [2.58, 2.597, 2.614]}, "saddle": {"mean_distance_from_V_to_its_4_nearest_Si_Å": [2.359, 2.37, 2.381], "mean_distance_from_an_empty_site_of_Ti_to_its_neighbours_Å": [2.69, 2.707, 2.724]}, "barrier_eV": [4.538, 4.399, 4.259]}, "biaxial_strain_on_(0 0 1)": {"strain_%": [-2.0, -1.0, 0.0, 1.0, 2.0], "stress_GPa": [-7.89, -3.73, 0.0, 3.33, 6.28], "volume_change_per_unit_strain": 1.73, "lowest_form": {"mean_distance_from_V_to_its_10_nearest_Si_Å": [2.58, 2.597, 2.614, 2.631, 2.648], "mean_distance_from_an_empty_site_of_Ti_to_its_neighbours_Å": [2.559, 2.578, 2.597, 2.616, 2.636]}, "saddle": {"mean_distance_from_V_to_its_4_nearest_Si_Å": [2.342, 2.356, 2.37, 2.384, 2.4], "mean_distance_from_an_empty_site_of_Ti_to_its_neighbours_Å": [2.664, 2.685, 2.707, 2.728, 2.751]}, "barrier_eV": [4.655, 4.538, 4.399, 4.24, 4.066]}, "uniaxial_stress_along_[1 0 0]": {"strain_%": [-1.0, 0.0, 1.0], "stress_GPa": [-3.27, 0.0, 3.06], "volume_change_per_unit_strain": 0.73, "lowest_form": {"mean_distance_from_V_to_its_10_nearest_Si_Å": [2.606, 2.614, 2.622], "mean_distance_from_an_empty_site_of_Ti_to_its_neighbours_Å": [2.589, 2.597, 2.605]}, "saddle": {"mean_distance_from_V_to_its_4_nearest_Si_Å": [2.364, 2.37, 2.377], "mean_distance_from_an_empty_site_of_Ti_to_its_neighbours_Å": [2.696, 2.707, 2.717]}, "barrier_eV": [4.457, 4.399, 4.332]}}, "run_times": ["PBEsol relaxation and search for lower states of the perfect supercell, in the DFT code (96 atoms): 91 s on 32 vCPUs (AMD EPYC).", "PBEsol relaxation and search for lower states, in the DFT code (95 atoms): 661 s on 32 vCPUs (Intel Xeon).", "PBEsol relaxations and searches for lower states under strain of the perfect supercell, in the DFT code, 3 runs (96 atoms): 197 to 378 s each on 32 vCPUs (AMD EPYC).", "PBEsol relaxations and searches for lower states under strain, in the DFT code, 3 runs (95 atoms): 792 to 1,273 s each on 32 vCPUs (AMD EPYC, Intel Xeon).", "PBEsol saddle search, in the DFT code (95 atoms): 194 s on 32 vCPUs (AMD EPYC).", "PBEsol saddle search and search for lower states, in the DFT code (95 atoms): 476 s on 32 vCPUs (Intel Xeon).", "PBEsol saddle searches and searches for lower states under strain, in the DFT code, 3 runs (95 atoms): 256 to 552 s each on 32 vCPUs (AMD EPYC).", "r²SCAN relaxation and search for lower states of the perfect supercell, in the DFT code (96 atoms): 160 s on 32 vCPUs (AMD EPYC).", "r²SCAN relaxation and search for lower states, in the DFT code (95 atoms): 617 s on 32 vCPUs (Intel Xeon).", "r²SCAN saddle search and search for lower states, in the DFT code (95 atoms): 496 s on 32 vCPUs (AMD EPYC).", "RPBE relaxation and search for lower states of the perfect supercell, in the DFT code (96 atoms): 89 s on 32 vCPUs (AMD EPYC).", "RPBE relaxation and search for lower states, in the DFT code (95 atoms): 930 s on 32 vCPUs (Intel Xeon).", "RPBE saddle search and search for lower states, in the DFT code (95 atoms): 119 s on 32 vCPUs (AMD EPYC)."]}